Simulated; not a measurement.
{"formula": "ZrSiS", "space_group": "P4/nmm", "property": "a first look at the mean thermal expansion and, from orthorhombic up, each axis's", "method": {"name": "quasi-harmonic phonons in a learned potential, starting from the crystal as relaxed in r²SCAN", "program": "the learned potential PET-OMat", "settings": {"potential": "PET-OMat"}, "run_in": "PET-OMat", "by_quantity": ["bulk modulus: PET-OMat, Reuss's bound at 300 K, on a structure that the potential relaxed and DFT didn't", "Grüneisen parameter: PET-OMat, quasi-harmonic to first order, on a structure that the potential relaxed and DFT didn't, at 300 K", "heat capacity: PET-OMat, quasi-harmonic to first order, at constant pressure, on a structure that the potential relaxed and DFT didn't, at 300 K", "linear thermal expansion: PET-OMat, quasi-harmonic to first order, on a structure that the potential relaxed and DFT didn't, at 300 K; a mean over directions", "mean linear thermal expansion: PET-OMat, quasi-harmonic to first order, on a structure that the potential relaxed and DFT didn't; a mean over directions"], "in_general": "The potential, not DFT, relaxes the crystal, whose phonons are calculated with it pulled and pushed. Grüneisen's relation gives the expansion, at the volume of 0 K. A potential's phonons can change erratically with strain. Which axis expands most is often wrong. The potential gives the forces and stresses. Our own scripts relax the crystal and take its compliance and force constants by finite differences, phonopy interpolates those, and the scripts sum over the modes.", "caveats": ["This first-order formula was chosen here over the full quasi-harmonic one because it matched measured expansions better, and this crystal may have been among those compared."]}, "caution": "Some of these results are doubtful; see the notes after them.", "structure": {"origin_choice": 2, "cell": {"a": 3.549, "c": 8.145}, "sites": [["Zr", "2c", 0.25, 0.25, 0.2684], ["Si", "2a", 0.75, 0.25, 0], ["S", "2c", 0.25, 0.25, 0.6228]], "relaxed_in": "r²SCAN", "starting_structure": "a measured one from the Crystallography Open Database"}, "values": {"mean_linear_thermal_expansion_at_300_K_by_a_learned_potential_in_10⁻⁶/K": 9.1, "mean_linear_thermal_expansion_from_300_to_1000_K_by_a_learned_potential_in_10⁻⁶/K": 10.0, "mean_Grüneisen_parameter_at_300_K_by_a_learned_potential": 1.61, "thermal_pressure_coefficient_at_300_K_by_a_learned_potential_in_MPa/K": 3.41, "Reuss_bulk_modulus_at_300_K_by_a_learned_potential_in_GPa": "121.1 (and 127.6 at 0 K without vibrations)", "heat_capacity_at_constant_pressure_at_300_K_by_a_learned_potential_in_J/(K·mol_of_atoms)": 22.2, "thermal_expansion_along_a_at_300_K_by_a_learned_potential_in_10⁻⁶/K": 4.9, "thermal_expansion_along_b_at_300_K_by_a_learned_potential_in_10⁻⁶/K": 4.9, "thermal_expansion_along_c_at_300_K_by_a_learned_potential_in_10⁻⁶/K": 17.6}, "notes_on_the_results": {"notes": ["Thermal expansion, quasi-harmonic to first order, in the learned potential PET-OMat, which learned PBE. The potential itself relaxed the crystal, to 17.13 Å³ per atom, and every value here is for that structure, which DFT didn't relax. The phonons are on a dense mesh, with the crystal pulled and pushed a little. The axes are those of its cell in P4/nmm, with a = 3.56 and c = 8.11 Å. The values along them are very unsure: the length of our pulls alone can part two equivalent directions by 10 × 10⁻⁶/K, as it did when hcp Zr was treated as orthorhombic. It leaves out electrons, spins, defects, melting and other changes of phase, and any anharmonicity beyond the modes' shift with strain.", "At 300 K the mean linear coefficient is 9.1 × 10⁻⁶/K: 4.9 across c and 17.6 along c. The mean coefficient is 4.0 at 100 K, 7.8 at 200 K, 9.7 at 400 K, 9.9 at 500 K, 10.2 at 700 K and 10.3 at 1000 K, and averages 10.0 from 300 to 1000 K. The modes and the stiffness are kept as at 0 K, so a real crystal's coefficient usually rises further when hot.", "At 300 K the coefficient is the mean Grüneisen parameter, 1.61, times the heat capacity, 2.12 J/(K cm³), over three times the bulk modulus, 124.2 GPa by Reuss's bound, all at the volume that zero-point motion gives at 0 K. The first two multiply to the thermal pressure coefficient, by which the pressure rises at fixed volume: 3.41 MPa/K.", "The lowest third of the modes, at 163 cm⁻¹ on average and with 81% of their kinetic energy on Zr, have a Grüneisen parameter of 1.49, and add 3.0 × 10⁻⁶/K to the mean coefficient. For the middle third (263 cm⁻¹, 55% on S) those are 1.68 and 3.2, and for the highest (329 cm⁻¹, 61% on Si) 1.67 and 2.9.", "If the cell were held, the thermal pressure would grow by 2.87 across c and 4.09 along c, in MPa/K. The compliances that turn that into strain, at the volume of 0 K, are S₁₁ + S₁₂ = 3.56, S₁₃ = −1.31 and S₃₃ = 6.15 per TPa.", "Zero-point motion changes the static crystal's volume by +0.57%, and warming to 300 K by a further +0.49%. That takes the bulk modulus from the static crystal's 127.6 GPa to 121.1. The heat capacity at 300 K is 22.0 J/(K·mol of atoms) at constant volume, and 22.2 at constant pressure."], "on_the_method": {"caveats": ["The phonons are on a dense mesh, with the crystal pulled and pushed a little. The axes are those of its cell in P4/nmm, with a = 3.56 and c = 8.11 Å. The values along them are very unsure: the length of our pulls alone can part two equivalent directions by 10 × 10⁻⁶/K, as it did when hcp Zr was treated as orthorhombic. It leaves out electrons, spins, defects, melting and other changes of phase, and any anharmonicity beyond the modes' shift with strain."]}}, "run_times": {"this_calculation": ["The learned potential PET-OMat, relaxation (6 atoms): 14 s on 4 vCPUs (AMD EPYC).", "The learned potential PET-OMat, relaxation, and quasi-harmonic phonons in supercells (6-atom unit cell): 89 s on 4 vCPUs (AMD EPYC).", "Together these used 6.9 vCPU-minutes."]}}